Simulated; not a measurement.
{"defect": "a vacancy of O", "passivant": "2 F", "place": "2.7 Å into the SnO from interface 1, SnO(001) under amorphous Al₂O₃", "stack": "amorphous Al₂O₃ on SnO(001)", "series": ["the passivants of one O vacancy (at O89, a vacancy of O) in a stack of amorphous Al₂O₃ on SnO(001), by the passivant"], "model": "The clean cell has 221 atoms and is 10.7 × 10.7 Å in the plane. It repeats 15 Å of SnO and 13 Å of amorphous Al₂O₃, with no vacuum. The periodic stack has 15 Å of SnO(001), at its own lattice, and 13 Å of amorphous Al₂O₃, with two abrupt interfaces and no hydrogen. The glass was melted and quenched between the crystal's faces, with springs to keep the crystal whole, on the learned potential NEP89, and then annealed on the learned potential PET-MAD, while a restraint kept the layers from polarising along the normal. This one was chosen from 8 that r²SCAN+rVV10 relaxed, by their energies, gaps, built-in fields and odd coordinations. r²SCAN+rVV10 aged it by keeping whichever of 350 local disturbances lowered it, and relaxed its atoms and its period. Every Sn keeps its four O neighbours, and the outer ones' lone pairs face the glass. Three of those bond to Al, at 2.65 to 2.96 Å, and no other bond crosses. The disorder of so small a cell leaves a built-in field of about 0.2 V/nm in the SnO, in r²SCAN+rVV10. It is one model of many possible local structures.", "method": "Plane-wave PAW DFT in our DFT code, with waves that fade out about a cutoff of 510 eV and end at 561, the one k-point (¼, ¼, ¼) and 0.01 eV of Gaussian smearing. The meta-GGA r²SCAN and the screened hybrid HSE06 each relaxed all the atoms, at a fixed lattice. In this stack r²SCAN has rVV10 and HSE06 has D3(BJ), and the others have no dispersion. The learned potential PET-MAD, which knows no charge, relaxed 64 starts of the bare defect and 62 with the passivant, and proposed their forms. Rough neutral single points, and then the relaxed states' orbitals, suggested which charges could be stable with the Fermi level between about -1.6 and 2.4 eV on HSE06's scale below. No charge past ±4 was tried, nor past ±2 in a cell that differs from the clean one only by an O atom or an added H. r²SCAN relaxed the likeliest forms, and any that were built by rule, with the charge +2, +1, 0, −1 or −2 when bare and 0 or −1 with the passivant. In each charge that the bare defect or the passivated one held, it also relaxed any new form among the lowest two that another learned potential found from those forms and 32 or more distortions. For the bare and the passivated defect that search had two rounds, whose starts and forms are counted together, repeats included. The second had more and other distortions, and handed up to twice as many forms to r²SCAN. In the end each charge's Gaussian was moved across the layers from the defect's centre, by its fitted dipole over that charge and by 4 Å at most. The dipole was fitted again there, and that correction is the one used unless it gave a lower energy. The forms were then ranked again. HSE06 relaxed the lowest of them, and further starts. Each charge's lowest state was then solved again with a free spin and a search for lower electronic states. A charge counts only if it stays at the defect, and its periodic images are removed by this study's own solution of Komsa and Pasquarello's model for layered dielectrics. The single points are only of the charges that HSE06 holds. So small a cell can't show a shallow level. A layer's band edges are calculated apart, in the same functional on a k-mesh, and lined up by the potential at its inner atoms. They are the bulk material's, and lack a thin layer's confinement, though a monolayer's are those of the lone sheet. A crystal's have r²SCAN's shift from spin–orbit coupling, which nothing else has, and a glass's lie in the tails of its bands. No energy has vibrations or temperature.", "known_errors": "Against 10 measured activation energies of H₂'s reaction with dangling bonds and of the H's loss, with zero-point terms, HSE06 was 0.35 eV off on average (16% of their size). That missed our marks, but beat predicting no change between like cases. The others' mean misses were: HISS 0.36 eV (17%), r²SCAN 0.39 eV (18%). At the Si and Ge of a channel, its barriers counted from H₂ in the gas were on average 0.33 eV too low (21%), and its energies to free an H atom 0.48 eV too high (18%). Some of the measured barriers count from H₂ dissolved in the oxide, which could move that first error by 0.1 eV (6%) either way. Those are all in Si, SiGe, SiC or SiO₂, and no other material's, passivant's or step's energy was checked. r²SCAN's anharmonic X–H stretches were on average 2.6% from 12 measured ones, some of them on free surfaces. That failed our check, as it did no better between like cases than predicting no change. Against 10 measured levels of dangling bonds at Si and SiC under SiO₂, HSE06 was 0.58 eV off on average (28% of the gap). That failed our check, as it did no better between like cases than predicting no change. On Si its +1/0 levels were on average 0.31 eV too low (28%), and its 0/−1 levels 0.13 eV too high (12%). On SiC those of a C adatom over a second-layer C, which may not be the measured centre, were 2.01 eV too high (62%). Against 46 measured levels of main-group defects in bulk crystals, placed in the middle of such stacks' channels, HSE06 gave a value for 43, and was 0.13 eV off on average (7% of the gap). That missed our marks, but beat predicting no change between like cases. Against 24 measured levels of transition metals placed likewise, HSE06 was 0.18 eV off on average (13% of the gap). That passed our check. Against 9 measured levels in insulators, which are less surely assigned, HSE06 gave a value for 7, and was 0.54 eV off on average (8% of the insulator's calculated gap), mostly too low. That missed our marks, but beat predicting no change between like cases. Against 36 measured valence offsets at insulators, HSE06 was 0.73 eV off on average (36% of their size), mostly too low. That missed our marks, but beat predicting no change between like cases. HSE06's isotropic hyperfine couplings were a median of 22% from 9 measured ones. That missed our marks, but beat predicting no change between like cases. A 4×4 k-mesh moved r²SCAN's formation energies of seven defects by up to 0.03 eV (about 1%) in a stack on Si that is 12 Å wide, and a Si vacancy's by 0.18 eV (about 5%) in one of 11 Å. The search for forms had one round unless the method says two, and it can miss a lower one, above all in a glass. After one round, a harder search put some charge over 0.1 eV lower in r²SCAN in 18 of 70 random defects, by 0.55 eV on average (19% of those formation energies) and up to 1.3. After two, a third round did so in 8 of 50 others, by 0.47 eV on average (23% of those formation energies) and up to 1.0. A state with fewer than two unpaired electrons had our DFT code's light search for lower electronic states, and its standard one lowered none of 180 such states. In 139 defects, VASP's r²SCAN levels on the same structures differed by 0.02 eV on average (0.8% of the first layer's HSE06 gap). In 73 cases drawn at random, a wider search from another seed found a passivated form over 0.1 eV lower in r²SCAN for 21, by up to 3.44 eV (74% of its binding energy). In 69 cases, VASP's r²SCAN binding energy on the same structures differed by 0.03 eV on average (0.5%).", "notes": ["The lone interstitial: In HSE06's charge +1 it brings the new bond Sn11–F222. In HSE06's charge −1 it brings the new bonds Sn11–F222 and Sn21–F222.", "Bare: In HSE06 these atoms have left their sites in the clean stack, by up to 3.7 Å: in charge +2 and +1, Sn43. The energies and levels of such a charge include that rearrangement.", "Bare: At a level outside the gap of SnO, one of the two charges would in time give its carrier to those bands. It stays at the defect here, since this thin cell's gap is wider or its own atoms hold it.", "With the passivant: Other charges were tried only in r²SCAN, which gave none that HSE06 took up. This cell can't show a shallow level.", "With the passivant: In charge 0 it lies 1.7 Å into the SnO from interface 1, SnO(001) under amorphous Al₂O₃."], "conventions": "Edges, levels and orbitals count from each functional's own valence edge of SnO, where that layer comes nearest to the bare defect, though a lone interstitial inside that layer counts from the edge at its own place. A built-in field makes that edge vary with depth, which moves any energy that changes the charge. A binding energy is what it takes to remove the passivant, and a reaction energy is negative where passivation gives energy off. An energy at an edge or at mid-gap has the Fermi level there in SnO, and each defect in its lowest held charge. Atoms keep their numbers in the clean stack, added ones follow those, and z runs across the layers. Each near atom is at its periodic image nearest the defect, so a bond may cross the cell's edge. An IAO charge is an atom's charge in our DFT code's intrinsic atomic orbitals.", "band_edges_eV": {"HSE06": {"SnO": {"valence": 0.0, "conduction": 0.24}, "amorphous Al₂O₃": {"valence": -3.05, "conduction": 2.38}}, "HISS": {"SnO": {"valence": 0.0, "conduction": 0.4}, "amorphous Al₂O₃": {"valence": -3.66, "conduction": 2.85}}, "TASK": {"SnO": {"valence": 0.0, "conduction": 0.43}, "amorphous Al₂O₃": {"valence": -2.65, "conduction": 3.46}}, "r²SCAN": {"SnO": {"valence": 0.0, "conduction": -0.01}, "amorphous Al₂O₃": {"valence": -2.4, "conduction": 1.9}}, "G₀W₀ from HSE06, in the bulk crystal, on HSE06's scale, with no like correction to the defect's levels": {"known_error": "G₀W₀'s edges aren't shown to be better than the hybrids'. It has no vertex terms or vibrations, its gap of Si is 1.41 eV, or 26% over the 1.12 measured at room temperature, and a start from r²SCAN made seven crystals' gaps 6 to 15% narrower.", "SnO": {"valence": -0.73, "conduction": 0.07}}}, "binding_energy_eV": {"against 2 free F atoms": {"with both in charge 0": {"HSE06": 10.26, "HISS": 10.28, "r²SCAN": 10.82}, "at the valence edge": {"r²SCAN": 10.21}, "at mid-gap": {"HSE06": 9.34, "HISS": 9.11, "r²SCAN": 10.21}, "at the conduction edge": {"HSE06": 9.59, "HISS": 9.51, "r²SCAN": 10.21}}}, "effect on the gap of SnO": {"bare, it has the charge +2 across the gap, as a fixed charge or an ionised donor; with the passivant, it is neutral across the gap": ["HSE06", "HISS"]}, "lowest_held_charges_as_the_Fermi_level_rises_through_that_gap": {"bare": {"HSE06": ["+2"], "HISS": ["+2"], "TASK": ["+2", "0"], "r²SCAN": ["+2"]}, "passivated": {"HSE06": ["0"], "HISS": ["0"], "r²SCAN": ["0"]}}, "charge_transition_levels_eV": {"passivated": "No deep level was found."}, "agreement_of_the_functionals": {"spread_of_the_binding_energy_at_mid-gap": "1.10 eV, or 12% of HSE06's binding energy", "all_give_the_reaction_with_the_elements_one_sign": true, "all_give_one_effect_on_the_gap": true}, "bare_at_mid-gap_in_HSE06": [{"charge": "+2", "net_spin_moment_mu_B": 0, "atoms": [{"atom": "Sn43", "bonds_angstrom": {"O200": 2.101, "O174": 2.132, "Sn44": 3.185}, "bond_angles_degrees": [92.8, 97.2, 121.6], "iao_charge": 0.91, "iao_charge_in_the_clean_stack": 0.92}, {"atom": "Sn34", "bonds_angstrom": {"O83": 2.112, "O96": 2.117, "O88": 2.121}, "bond_angles_degrees": [76.2, 79.5, 106.9], "iao_charge": 0.85, "iao_charge_in_the_clean_stack": 0.83}, {"atom": "Sn37", "bonds_angstrom": {"O86": 2.12, "O84": 2.122, "O68": 2.132}, "bond_angles_degrees": [76.1, 77.6, 107.5], "iao_charge": 0.84, "iao_charge_in_the_clean_stack": 0.83}, {"atom": "Sn44", "bonds_angstrom": {"O83": 2.012, "O86": 2.052, "O87": 2.096, "Sn43": 3.185}, "bond_angles_degrees": [85.8, 87.9, 91.4, 103.0, 122.9, 145.7], "iao_charge": 1.01, "iao_charge_in_the_clean_stack": 0.9}, {"atom": "Sn33", "bonds_angstrom": {"O94": 2.097, "O96": 2.119, "O81": 2.215}, "bond_angles_degrees": [75.1, 87.9, 109.6], "iao_charge": 0.87, "iao_charge_in_the_clean_stack": 0.83}, {"atom": "O70", "bonds_angstrom": {"Sn38": 2.081, "Sn47": 2.096, "Sn41": 2.217}, "bond_angles_degrees": [107.2, 119.8, 122.7], "iao_charge": -0.85, "iao_charge_in_the_clean_stack": -0.84}, {"atom": "Sn36", "bonds_angstrom": {"O84": 2.093, "O94": 2.102, "O71": 2.191}, "bond_angles_degrees": [74.6, 88.9, 106.4], "iao_charge": 0.86, "iao_charge_in_the_clean_stack": 0.83}, {"atom": "O67", "bonds_angstrom": {"Sn39": 2.067, "Sn45": 2.124, "Sn46": 2.228}, "bond_angles_degrees": [106.2, 121.0, 125.8], "iao_charge": -0.85, "iao_charge_in_the_clean_stack": -0.84}], "distances_across_the_defect_angstrom": {"Sn43–Sn44": 3.18, "Sn34–Sn44": 3.84, "Sn37–Sn44": 3.93, "Sn34–Sn37": 4.11, "Sn43–Sn37": 4.91, "Sn43–Sn34": 5.94}, "new_bonds_angstrom": {"Sn43–Sn44": 3.18, "Sn43–O174": 2.13, "Sn43–O200": 2.1}, "broken_bonds_angstrom": {"Sn33–O70": 2.68, "Sn36–O67": 2.82, "Sn38–O86": 2.93, "Sn39–O83": 3.07, "Sn43–O84": 4.44, "Sn43–O94": 6.03, "Sn43–O96": 5.82, "Al99–O209": 2.93}, "largest_move_of_a_host_atom_angstrom": {"within 5 Å": 3.73, "beyond": 0.62}, "localised_orbitals": [{"eV": 0.94, "spin": "both", "filling": 0.0, "share_on_the_near_atoms": 0.61, "largest_shares": {"Sn43": 0.32, "Sn44": 0.13, "O87": 0.05}}, {"eV": 1.22, "spin": "both", "filling": 0.0, "share_on_the_near_atoms": 0.42, "largest_shares": {"Sn43": 0.1, "Sn37": 0.06, "Sn34": 0.06, "Sn44": 0.03}}, {"eV": 1.72, "spin": "both", "filling": 0.0, "share_on_the_near_atoms": 0.38, "largest_shares": {"Sn34": 0.08, "Sn43": 0.06, "Sn37": 0.05, "O83": 0.03}}], "included_correction_for_periodic_images_eV": 0.17}], "passivated_in_HSE06": [{"charge": "0", "net_spin_moment_mu_B": 0, "atoms": [{"atom": "F222", "bonds_angstrom": {"Sn43": 2.278, "Sn34": 2.314, "Sn37": 2.35}, "bond_angles_degrees": [105.7, 106.9, 124.2], "iao_charge": -0.54}, {"atom": "F223", "bonds_angstrom": {"Al131": 1.884, "Sn44": 2.262}, "bond_angles_degrees": [144.5], "iao_charge": -0.56}, {"atom": "Sn43", "bonds_angstrom": {"O94": 2.166, "O84": 2.173, "O96": 2.272, "F222": 2.278}, "bond_angles_degrees": [70.5, 71.4, 74.3, 76.9, 112.1, 117.8], "iao_charge": 0.97, "iao_charge_in_the_clean_stack": 0.92}, {"atom": "Sn34", "bonds_angstrom": {"O88": 2.144, "O96": 2.156, "O83": 2.282, "F222": 2.314}, "bond_angles_degrees": [71.8, 73.2, 74.5, 78.6, 111.9, 123.1], "iao_charge": 0.86, "iao_charge_in_the_clean_stack": 0.83}, {"atom": "Sn37", "bonds_angstrom": {"O86": 2.094, "O68": 2.168, "O84": 2.277, "F222": 2.35}, "bond_angles_degrees": [68.4, 74.8, 75.9, 77.7, 116.6, 117.1], "iao_charge": 0.86, "iao_charge_in_the_clean_stack": 0.83}, {"atom": "Sn44", "bonds_angstrom": {"O87": 2.141, "O83": 2.174, "F223": 2.262}, "bond_angles_degrees": [78.9, 86.9, 91.9], "iao_charge": 1.04, "iao_charge_in_the_clean_stack": 0.9}, {"atom": "O86", "bonds_angstrom": {"Sn47": 2.087, "Sn37": 2.094, "Sn38": 2.174}, "bond_angles_degrees": [105.8, 108.8, 130.5], "iao_charge": -0.87, "iao_charge_in_the_clean_stack": -0.85}], "distances_across_the_defect_angstrom": {"Sn43–Sn34": 3.66, "Sn43–Sn37": 3.72, "Sn34–Sn44": 3.88, "Sn43–Sn44": 4.08, "Sn34–Sn37": 4.12, "Sn37–Sn44": 4.24}, "new_bonds_angstrom": {"Sn34–F222": 2.31, "Sn37–F222": 2.35, "Sn43–F222": 2.28, "Sn44–F223": 2.26, "Al131–F223": 1.88}, "broken_bonds_angstrom": {"Sn44–O86": 2.96}, "largest_move_of_a_host_atom_angstrom": {"within 5 Å": 0.71, "beyond": 0.23}, "included_correction_for_periodic_images_eV": -0.05, "near_atoms_angstrom": {"Sn44": [-0.96, -0.42, 0.69], "F222": [0.44, 1.16, -1.09], "O83": [0.35, -1.55, -0.63], "Sn34": [1.74, -0.47, -2.09], "O87": [-2.38, -1.41, -0.57], "O86": [-2.29, 1.32, -1.29], "Sn43": [1.88, 2.43, 0.12], "F223": [-0.87, -2.2, 2.09], "O96": [3.05, 0.91, -1.09], "Sn45": [1.76, -3.08, 0.26], "Sn37": [-0.97, 2.63, -2.25], "O88": [3.0, -1.81, -0.99], "O84": [0.52, 3.75, -0.94], "Sn38": [-3.55, -0.26, -2.1], "Sn47": [-3.52, 2.42, -0.01], "O68": [-2.17, 3.98, -1.05], "Sn48": [-3.79, -2.88, 0.34], "O90": [-2.37, -4.1, -0.79], "O94": [3.21, 3.59, -1.15], "Al131": [-1.58, -2.96, 3.66], "O209": [-2.24, -1.42, 4.25], "Sn46": [-0.94, 5.18, 0.29], "O216": [0.13, -3.44, 4.31], "O179": [-2.49, -4.12, 2.72], "Al145": [1.79, -2.66, 4.54]}}], "higher_forms_with_the_passivant": {"charge 0": {"r²SCAN": [{"eV_higher": 0.78, "net_spin_moment_mu_B": 0, "new_bonds_angstrom": {"Sn37–F222": 2.38, "Sn43–F222": 2.18, "Sn43–F223": 2.06}, "broken_bonds_angstrom": {"Sn43–O84": 3.11, "Sn43–O94": 2.8}}, {"eV_higher": 0.91, "net_spin_moment_mu_B": 0, "new_bonds_angstrom": {"Sn34–F223": 2.1, "Sn43–F222": 2.25, "Sn44–F222": 2.34}, "broken_bonds_angstrom": {"Sn38–O86": 2.6}}, {"eV_higher": 0.98, "net_spin_moment_mu_B": 0, "new_bonds_angstrom": {"Sn37–F223": 2.1, "Sn43–F222": 2.24, "Sn44–F222": 2.29}}]}}, "charges_tried_and_not_held_with_the_passivant": {"r²SCAN": {"−1": "an electron lay in the stack's own empty states, wholly or in part"}}, "run_times": ["r²SCAN relaxation in our DFT code (221 atoms): 80 s on 16 vCPUs (AMD EPYC).", "search of the defect's forms with the learned potential PET-MAD, 6 runs (220 to 222 atoms): 215 to 531 s each on 16 vCPUs (AMD EPYC).", "r²SCAN single point with a search for lower states in our DFT code (221 atoms): 106 s on 16 vCPUs (AMD EPYC).", "r²SCAN rough single points on the proposed forms in our DFT code, 16 runs (220 to 222 atoms): 23 to 295 s each on 16 vCPUs (AMD EPYC, AMD EPYC 9755, Intel Xeon).", "r²SCAN relaxation in our DFT code, 70 runs (220 to 222 atoms): 12 to 29 s each on one H100.", "relaxations with a learned potential, and not DFT, 14 runs (220 to 222 atoms): 4 to 20 s each on one shared H100.", "r²SCAN single point with a search for lower states in our DFT code, 7 runs (220 to 222 atoms): 12 to 18 s each on one H100.", "HSE06 relaxation in our DFT code (221 atoms): 338 s on 16 vCPUs (AMD EPYC).", "HSE06 single point with a search for lower states in our DFT code (221 atoms): 36 s on one H200.", "HSE06 relaxation in our DFT code, 9 runs (220 to 222 atoms): 16 to 39 s each on one H100.", "HSE06 single point with a search for lower states in our DFT code, 7 runs (220 to 222 atoms): 35 to 85 s each on one H100.", "HISS single point with a search for lower states in our DFT code, 4 runs (220 to 222 atoms): 49 to 52 s each on one H100.", "HISS single point with a search for lower states in our DFT code (221 atoms): 60 s on one H200.", "TASK single point with a search for lower states in our DFT code, 3 runs (220 atoms): 11 to 13 s each on one H100.", "TASK single point with a search for lower states in our DFT code (221 atoms): 124 s on 16 vCPUs (AMD EPYC).", "single point with HSE06+D3(BJ) in our DFT code (4 atoms): 22 s on 16 vCPUs (Intel Xeon)."]}